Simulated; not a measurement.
{"formula": "K3NpZr2Te6", "space_group": "P-1", "property": "Bader charges", "method": {"name": "r²SCAN+rVV10, with Bader's analysis of the density", "program": "our DFT code", "known_error": "In our tests on over 100 crystals, our DFT code's and VASP's mean charges of an element differed by 0.01 e in the median, and by about 0.3 e at most, in perchlorates, where our DFT code's match a calculation with all the electrons."}, "notes": ["A Bader charge is not an oxidation state: in a salt it's usually smaller, and in an alloy it also counts how the atoms share the space.", "Our own script averages the atoms' charges, and gives any maximum of the density on a bond between two like atoms of a non-metal or metalloid to those atoms.", "Electrons between the atoms, as in an electride, count as an atom's unless the density has a maximum there.", "The values leave out spin–orbit coupling.", "The remaining notes are on the crystal's structure and ground state.", "A partly filled 5f shell has several states in r²SCAN, and a calculation can end in one that is up to 0.1 eV per atom above the lowest, with another gap and another ranking of the magnetic orders. In our tests, r²SCAN's volumes for metals with moments on uranium, plutonium or americium ran from 6% too small to 15% too large. An order of the 5f electrons can distort a crystal far more here than it really does: in our tests it strained a cubic one by 3.5%.", "The ground state's moments on neptunium are the spins alone, without the orbital moments that spin–orbit coupling brings. The real moments on neptunium, and their order, may be quite different, and in many such metals they vanish.", "DFT can miss strong correlation in the 5f bands of neptunium, so the real states at the Fermi level may be quite different.", "r²SCAN+rVV10 can give a metal moments that are too large, or that the real one lacks, and can choose the wrong order."], "caution": "The crystal's structure or ground state is in some doubt; see the notes after the results.", "values": {"mean_charges_e": {"K": 0.78, "Np": 1.6, "Zr": 1.66, "Te": -1.21}, "mean_basin_volumes_Å3": {"K": 21.9, "Np": 23.5, "Zr": 16.8, "Te": 45.5}}, "structure": {"cell": {"a": 7.431, "b": 7.433, "c": 8.577, "alpha": 82.31, "beta": 72.76, "gamma": 61.02}, "sites": [["K", "1a", 0, 0, 0], ["K", "2i", 0.3473, 0.3175, 0.0016], ["Np", "1f", 0.5, 0, 0.5], ["Zr", "2i", 0.1568, 0.653, 0.4988], ["Te", "2i", 0.082, 0.3461, 0.7185], ["Te", "2i", 0.2167, 0, 0.2964], ["Te", "2i", 0.4289, 0.6499, 0.7065]], "relaxed_in": "r²SCAN+rVV10", "starting_structure": "a calculated one from the Alexandria database"}, "ground_state": {"method": "r²SCAN+rVV10", "program": "our DFT code", "energy_above_hull_meV_per_atom": 24, "magnetic_order": "ferromagnetic", "kind_of_order_is_decided_in_this_method": false}, "notes_on_the_results": {"notes": ["The remaining notes are on the crystal's structure and ground state.", "The crystal's relaxation began in space group C2/m with 12 atoms in the primitive cell, and didn't keep that symmetry.", "The magnetic order is undecided, since an order that lay near or below parallel spins in rougher runs has no final run on this structure."]}, "run_times": {"this_property": ["Our DFT code, r²SCAN+rVV10 single point with Bader charges (24 atoms, 120 k-points, spin-polarised): 8.8 min on 16 vCPUs (Intel Xeon)."]}}